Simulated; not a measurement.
{"formula": "Ba5Ge4", "space_group": "C2/m", "property": "plasma frequency and Fermi velocity", "method": {"name": "r²SCAN", "program": "The DFT code and BoltzTraP2 26.3.1", "known_error": "In our tests on 28 metals, its plasma frequencies missed the measured ones by 13% in the median and were mostly too high, most of all in the magnets Fe and FeSn, at 1.7 and 2.6 times the measured."}, "notes": ["BoltzTraP2 interpolated the bands from 1543 irreducible k-points. The sums over the Fermi surface are at 300 K, without spin–orbit coupling. The plasma frequency is Drude's, unscreened. All electrons are taken to have one mean free path λ, which isn't calculated. Correlations that make electrons heavier are left out."], "caution": "Some of these results are doubtful; see the notes after them.", "structure": {"cell": {"a": 11.914, "b": 5.124, "c": 11.156, "beta": 112.91}, "sites": [["Ba", "2a", 0, 0, 0], ["Ba", "4i", 0.102, 0, 0.4004], ["Ba", "4i", 0.2416, 0, 0.8211], ["Ge", "4i", 0.3993, 0, 0.3894], ["Ge", "4i", 0.4491, 0, 0.1796]], "relaxed_in": "r²SCAN", "starting_structure": "a calculated one from the Alexandria database"}, "values": {"plasma_frequency_eV": 0.9, "rms_fermi_velocity_1e5_m_per_s": 2.41, "resistivity_times_mean_free_path_1e-16_ohm_m2": 166, "lowest_plasma_frequency_eV": 0.68, "highest_plasma_frequency_eV": 1.02, "resistivity_times_mean_free_path_along_best_axis_1e-16_ohm_m2": 132, "resistivity_times_mean_free_path_along_worst_axis_1e-16_ohm_m2": 242}, "ground_state": {"method": "r²SCAN", "program": "dft", "energy_above_hull_meV_per_atom": 34, "magnetic_order": "none"}, "notes_on_the_results": {"notes": ["The plasma frequency is 1.02 eV along b, 0.96 at 11° from c and 0.68 at 11° from the normal to the bc plane, with a root mean square of 0.90. On their own k-mesh, these sums have 0.19 states per eV and atom at the Fermi level.", "The resistivity times λ is 132 × 10⁻¹⁶ Ω m² along b, 157 at 6° from c and 242 at 6° from the normal to the bc plane, with a harmonic mean of 166.", "In this method it has few carriers, whose number rests on a slight overlap of the bands, so these figures are only rough."]}, "run_times": {"this_property": ["r²SCAN single point with band energies, 7 runs (9 atoms, 144 k-points): from 12 s (bands at 69 k-points) to 50 s (bands at 1,543 k-points) on 16 vCPUs (AMD EPYC), summing to 2.6 min.", "BoltzTraP2, band interpolation and Boltzmann transport, 4 runs (9 atoms, 4 bands): from 2 s (69 irreducible k-points) to 9 s (1,543 irreducible k-points) on 4 vCPUs (AMD EPYC), summing to 16 s.", "Together these used 43 vCPU-minutes."]}}